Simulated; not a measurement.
{"formula": "SrRh6Sb3As", "space_group": "P-6m2", "property": "electric field gradients and quadrupole couplings", "method": {"name": "r²SCAN", "program": "dft", "known_error": "In our tests on 74 crystals, 83 quadrupole couplings of various elements lay typically 10% from the measured ones, and within 25% four times in five, though small ones can be far off."}, "notes": ["The gradients are for atoms at rest. Vzz is the tensor's principal value of largest size. A coupling is the size of eQVzz/h, for the isotope's tabulated quadrupole moment Q (Stone, IAEA, INDC(NDS)-0833, 2021). A site's number counts its element's sites in the structure's order.", "Spin–orbit coupling is left out, which can move the gradients at and beside Sb. In our tests it moved some heavy elements' by next to nothing, and Bi's in Bi₂Se₃ by over half."], "caution": "Some of these results are doubtful; see the notes after them.", "values": {"sites": {"Sr": {"Vzz_1e21_V_per_m2": -1.73, "asymmetry": 0.0, "isotope": "87Sr", "quadrupole_coupling_size_MHz": 12.7, "highest_NQR_line_MHz": 2.12}, "Rh1": {"Vzz_1e21_V_per_m2": -1.09, "asymmetry": 0.71}, "Rh2": {"Vzz_1e21_V_per_m2": 2.53, "asymmetry": 0.67}, "Sb": {"Vzz_1e21_V_per_m2": 11.1, "asymmetry": 0.83, "isotope": "121Sb", "quadrupole_coupling_size_MHz": 146, "highest_NQR_line_MHz": 39.8}, "As": {"Vzz_1e21_V_per_m2": -1.61, "asymmetry": 0.0, "Vzz_axis": "along c", "isotope": "75As", "quadrupole_coupling_size_MHz": 12.1, "highest_NQR_line_MHz": 6.04}}}, "structure": {"cell": {"a": 7.515, "c": 3.987}, "sites": [["Sr", "1a", 0, 0, 0], ["Rh", "3j", 0.5286, 0.4714, 0], ["Rh", "3k", 0.2083, 0.7917, 0.5], ["Sb", "3k", 0.809, 0.191, 0.5], ["As", "1c", "1/3", "2/3", 0]], "relaxed_in": "r²SCAN", "starting_structure": "a calculated one from the Open Quantum Materials Database"}, "ground_state": {"method": "r²SCAN", "program": "dft", "energy_above_hull_meV_per_atom": 26, "magnetic_order": "none"}, "notes_on_the_results": {"notes": ["By Löwdin's projections, As's p orbital along the axis of Vzz holds 1.15 electrons, and the two across it 1.13 each on average. These counts move charge from anions to cations, so they compare only between sites with like neighbours, and to about 0.03 electron. In our tests an imbalance of under 0.2 electron followed the gradient poorly.", "At Sr, Rh1, Rh2 and Sb, a coarser mesh of k-points may change the gradient by up to a quarter, or by 0.04 × 10²¹ V/m² where it is small.", "Where the asymmetry is near 1, Vzz's sign and axis say little."]}, "run_times": {"this_property": ["r²SCAN single point with electric field gradients (11 atoms, 1,296 k-points): 20 s on 16 vCPUs (AMD EPYC).", "r²SCAN single point with electric field gradients (11 atoms, 637 k-points): 35 s on 4 vCPUs (AMD EPYC).", "r²SCAN single point (11 atoms, 637 k-points): 47 s on 4 vCPUs (AMD EPYC).", "Together these used 11 vCPU-minutes."]}}